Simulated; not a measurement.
{"formula": "CaHAt", "space_group": "P4/nmm", "property": "spin–orbit splittings at the band edges", "method": {"name": "r²SCAN with spin–orbit coupling", "program": "dft", "known_error": "In our tests on 11 semiconductors with no atom heavier than tellurium, r²SCAN's split-off energies were typically 5% under the measured ones (in Carrier and Wei, arXiv:cond-mat/0403409), while its gaps are usually too narrow, and its spin splittings have had only one test against measurement (Sakano et al., arXiv:1205.3005)."}, "notes": ["The bands, and so the gap, were made self-consistent with spin–orbit coupling, with no atom moved.", "The crystal has an inversion, which with time reversal keeps every level twofold, so no band's spins are split.", "Coordinates of k are in the reciprocal axes of the conventional cell.", "The remaining notes are on the crystal's structure and ground state.", "Nearly all the compounds of At from which the hull is built are copies of like elements' compounds, so a missing competing phase is likelier than usual.", "Spin–orbit coupling, left out unless a result names it, is strong in At. In our r²SCAN tests it raised four astatides' formation energies by 0.2 eV per At atom, lowered KAtF₄'s by as much, and narrowed the astatides' gaps by up to 0.9 eV.", "The gap in r²SCAN+rVV10 is typically 20 to 30% too narrow, by our tests.", "With spin–orbit coupling a gap in r²SCAN+rVV10 is usually too narrow, so it needn't be nearer the real one than the gap without."], "structure": {"origin_choice": 2, "cell": {"a": 4.073, "c": 9.009}, "sites": [["Ca", "2c", 0.25, 0.25, 0.1299], ["H", "2a", 0.75, 0.25, 0], ["At", "2c", 0.25, 0.25, 0.6829]], "relaxed_in": "r²SCAN+rVV10", "starting_structure": "a guess, made by putting other elements into another crystal's structure, with its cell estimated from like compounds, by learned potentials and a fit to DFT's volumes"}, "values": {"r²SCAN_gap_without_the_coupling_eV": 3.23, "r²SCAN_gap_with_the_coupling_eV": 2.49, "valence_top_at": "Z", "conduction_bottom_at": "near k = (0.5, 0.49, 0)", "valence_spin_splitting_meV": 0, "valence_spin_splitting_coefficient_α_eV_Å": 0, "conduction_spin_splitting_meV": 0, "conduction_spin_splitting_coefficient_α_eV_Å": 0}, "ground_state": {"method": "r²SCAN+rVV10", "program": "dft", "energy_above_hull_meV_per_atom": 0, "magnetic_order": "none"}, "notes_on_the_results": {"notes": ["Without the coupling, the valence edge at Z has three levels within 243 meV. With it, the second pair of levels there lies 88 meV lower than the first, and the third 526 meV lower. The closest fit to one threefold level has a split-off energy of 450 meV. That doesn't count as a value, since the fit misses one of the levels by 50 meV.", "Without the coupling, the conduction edge isn't a threefold level that lies clear of the other bands, so it gets no split-off energy."]}, "run_times": {"this_property": ["r²SCAN single point, 2 runs (6 atoms): 9 s (64 k-points) and 14 s (256 k-points) on 4 vCPUs (Intel Xeon).", "r²SCAN single point with band energies, 3 runs (6 atoms, 64 k-points): from 7 s (bands at 7 k-points) to 17 s (bands at 63 k-points) on 4 vCPUs (Intel Xeon), summing to 36 s.", "r²SCAN+SOC single point with band energies (6 atoms, 64 k-points, with a search for the band edges over many further k-points): 55 s on 16 vCPUs (Intel Xeon).", "Together these used 19 vCPU-minutes."]}}